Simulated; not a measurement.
{"formula": "SbO(AsO4)", "space_group": "P2_12_12_1", "property": "Bader charges", "method": {"name": "r²SCAN, with Bader's analysis of the density", "program": "our DFT code", "known_error": "In our tests on over 100 crystals, our DFT code's and VASP's mean charges of an element differed by 0.01 e in the median, and by about 0.3 e at most, in perchlorates, where our DFT code's match a calculation with all the electrons."}, "notes": ["Sites are numbered by element in the order of the structure's list, and are given only where an element's atoms differ by 0.05 e or more.", "A Bader charge is not an oxidation state: in a salt it's usually smaller, and in an alloy it also counts how the atoms share the space.", "Our own script averages the atoms' charges, and gives any maximum of the density on a bond between two like atoms of a non-metal or metalloid to those atoms.", "The values leave out spin–orbit coupling.", "The remaining notes are on the crystal's structure and ground state.", "The gap in r²SCAN is typically 20 to 30% too narrow, by our tests."], "caution": "The crystal's structure or ground state is in some doubt; see the notes after the results.", "values": {"mean_charges_e": {"Sb": 3.19, "As": 2.9, "O": -1.22}, "charges_of_unlike_sites_e": {"O1": -1.21, "O2": -1.27, "O3": -1.21, "O4": -1.2, "O5": -1.2}, "mean_basin_volumes_Å3": {"Sb": 8.7, "As": 7.5, "O": 15.3}}, "structure": {"cell": {"a": 4.923, "b": 8.789, "c": 9.215}, "sites": [["Sb", "4a", 0.1171, 0.152, 0.3972], ["As", "4a", 0.1069, 0.5291, 0.7879], ["O", "4a", 0.0503, 0.5011, 0.9675], ["O", "4a", 0.0797, 0.8243, 0.0283], ["O", "4a", 0.1778, 0.6123, 0.2454], ["O", "4a", 0.1869, 0.0201, 0.8061], ["O", "4a", 0.2226, 0.706, 0.7494]], "relaxed_in": "r²SCAN", "starting_structure": "a calculated one from the Materials Project"}, "ground_state": {"method": "r²SCAN", "program": "our DFT code", "energy_above_hull_meV_per_atom": 0, "magnetic_order": "none"}, "notes_on_the_results": {"notes": ["The basins leave out 7% of the cell, where the density is under 0.001 electrons per bohr³.", "The remaining notes are on the crystal's structure and ground state.", "Only estimates put some other structures of this formula higher, so one may still be lower. They rest partly on a stored DFT result in our DFT code's r²SCAN+rVV10, shifted by a fit to the scale of our DFT code's r²SCAN, and partly on a structure that a learned potential relaxed, and DFT didn't."]}, "run_times": {"this_property": ["Our DFT code, r²SCAN single point with Bader charges (28 atoms, 90 k-points): 15 s on 16 vCPUs (AMD EPYC)."]}}